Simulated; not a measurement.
{"formula": "Mo3SeCl7", "space_group": "P3m1", "property": "Bader charges", "method": {"name": "r²SCAN+U+rVV10 (U = 2.7 eV on Mo), with Bader's analysis of the density", "program": "our DFT code", "known_error": "In our tests on over 100 crystals, our DFT code's and VASP's mean charges of an element differed by 0.01 e in the median, and by about 0.3 e at most, in perchlorates, where our DFT code's match a calculation with all the electrons."}, "notes": ["A Bader charge is not an oxidation state: in a salt it's usually smaller, and in an alloy it also counts how the atoms share the space.", "Our own script averages the atoms' charges, and gives any maximum of the density on a bond between two like atoms of a non-metal or metalloid to those atoms.", "The remaining notes are on the crystal's structure and ground state.", "r²SCAN+U+rVV10 can choose the wrong magnetic order, or give one to a crystal that really has none."], "caution": "The crystal's structure or ground state is in some doubt; see the notes after the results.", "values": {"mean_charges_e": {"Mo": 1.61, "Se": -0.63, "Cl": -0.6}, "mean_basin_volumes_Å3": {"Mo": 14.6, "Se": 29.5, "Cl": 28.1}}, "structure": {"cell": {"a": 7.308, "c": 5.859}, "sites": [["Mo", "3d", 0.1668, 0.8332, 0], ["Se", "1a", 0, 0, 0.2512], ["Cl", "1b", "1/3", "2/3", 0.7395], ["Cl", "3d", 0.4938, 0.5062, 0.2329], ["Cl", "3d", 0.8385, 0.1615, 0.7668]], "relaxed_in": "r²SCAN+U+rVV10 (U = 2.7 eV on Mo)", "starting_structure": "a calculated one, made by putting other elements into a structure from the Materials Project or the Crystallography Open Database and relaxing it with the learned potential PET-OMat"}, "ground_state": {"method": "r²SCAN+U+rVV10", "program": "our DFT code", "energy_above_hull_meV_per_atom": 15, "magnetic_order": "antiferromagnetic"}, "notes_on_the_results": {"notes": ["The remaining notes are on the crystal's structure and ground state.", "The crystal's relaxation moved far from the starting structure.", "In its magnetic order, a distortion strains the crystal by up to 0.7% and shifts atoms by up to 0.03 Å, which is averaged out in the structure that is given.", "A U works against bonds between atoms of Mo or W, and favours moments in their place. In this crystal, atoms of Mo or W have moments, and their polyhedra share edges or faces. Not all such neighbours really bond. But if these do, their moments, their couplings and the gap may be false, and a form with shorter bonds may be more stable.", "The gap in r²SCAN+U+rVV10 may be too narrow, but a U on Mo or W can also open a gap in a crystal that is really a metal."]}, "run_times": {"this_property": ["Our DFT code, r²SCAN+U+rVV10 single point with Bader charges (22 atoms, 90 k-points, spin-polarised): 73 s on 16 vCPUs (Intel Xeon)."]}}